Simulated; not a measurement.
{"formula": "NaLi5Cl6", "space_group": "C2/m", "property": "relaxed structure and formation energy", "method": {"name": "r²SCAN", "program": "dft", "known_error": "On oxides and halides in our tests, it missed measured formation enthalpies by 0.07 eV per atom and volumes by 1% on average. Its competing phases and elements may have used any of our builds. Put on one zero, their energies agreed within 0.13 meV per atom in nine of ten, but about one magnetic run in fifty ended in another state."}, "notes": ["A learned potential took the relaxation's first steps, and DFT finished it. No distortion of lower symmetry was looked for, except any that an order of spins or orbitals brings, so the crystal may be unstable against one.", "The hull is built from a list of measured and predicted phases of these elements, in the same method. Most of those were relaxed by a learned potential and then loosely by DFT, which in a few left the potential's cell as it was.", "A label such as Li1 counts that element's sites, in the structure's order.", "The formation energy is relative to bcc Na, bcc Li and Cl₂ molecules.", "Our list of phases has no other structure of this formula, so none was compared.", "The gap of a halide in r²SCAN is typically 25 to 35% too narrow, by our tests."], "structure": {"cell": {"a": 6.378, "b": 11.065, "c": 6.368, "beta": 109.44}, "sites": [["Na", "2a", 0, 0, 0], ["Li", "2d", 0, 0.5, 0.5], ["Li", "4g", 0, 0.3322, 0], ["Li", "4h", 0, 0.1683, 0.5], ["Cl", "4i", 0.2588, 0, 0.7383], ["Cl", "8j", 0.241, 0.3267, 0.7458]], "relaxed_in": "r²SCAN", "before_relaxation": {"source": "a calculated one from the Alexandria database", "space_group": "C2/m", "cell": {"a": 6.434, "b": 11.169, "c": 6.426, "beta": 109.44}, "sites": [["Na", "2a", 0, 0, 0], ["Li", "2d", 0, 0.5, 0.5], ["Li", "4g", 0, 0.3319, 0], ["Li", "4h", 0, 0.168, 0.5], ["Cl", "4i", 0.2594, 0, 0.7373], ["Cl", "8j", 0.2403, 0.3261, 0.746]]}}, "values": {"formation_energy_eV_per_atom": -2.064, "energy_above_hull_meV_per_atom": 11, "cohesive_energy_eV_per_atom": 3.46, "band_gap_eV": 6.93, "gap_is_direct": true, "least_direct_gap_eV": 6.93, "density_g_per_cm3": 2.12, "volume_Å3_per_atom": 17.66, "magnetic_order": "none", "dimensions_of_bonding": 3, "is_polar": false, "nearest_neighbours_Å": {"Li–Cl": 2.49, "Na–Cl": 2.69}, "neighbours": {"Na": "6 Cl (4 at 2.69 and 2 at 2.71 Å) [NaCl₆ octahedron]", "Li1": "6 Cl (2 at 2.49 and 4 at 2.62 Å) [LiCl₆ octahedron, angles 86 to 94°]", "Li2": "6 Cl (4 at 2.58 and 2 at 2.62 Å) [LiCl₆ octahedron, angles 88 to 94°]", "Li3": "6 Cl (2 at 2.51, 2 at 2.61 and 2 at 2.63 Å) [LiCl₆ octahedron, angles 88 to 94°]", "Cl1": "5 Li (1 at 2.49, 2 at 2.61 and 2 at 2.62 Å) and 1 Na at 2.71 Å", "Cl2": "5 Li at 2.51 to 2.63 Å and 1 Na at 2.69 Å"}, "shortest_distances_of_other_pairs_Å": {"Li–Li": 3.66, "Na–Li": 3.68}, "lowest_mixture_of_other_formulas": [{"formula": "LiCl", "space_group": "Fm-3m", "share_of_atoms": 0.833, "formation_energy_eV_per_atom": -2.071, "structure_is_from": "the Materials Project"}, {"formula": "NaCl", "space_group": "Fm-3m", "share_of_atoms": 0.167, "formation_energy_eV_per_atom": -2.098, "structure_is_from": "the Materials Project"}], "energy_above_that_mixture_meV_per_atom": 11}, "notes_on_the_results": {"notes": ["Through its 6 Cl, Na shares edges with 12 Li, and corners with 6 Li. Through their 6 Cl, Li1 and Li3 each share edges with 2 Na and 10 Li, and corners with 2 Na and 4 Li (Li–Cl–Li 175 to 177°). Through its 6 Cl, Li2 shares edges with 3 Na and 9 Li, and corners with 6 Li (Li–Cl–Li 175 to 177°).", "The relaxed crystal is itself among the listed phases, one from Alexandria.", "No moments survive from a start with parallel spins.", "The band gap is direct, at Γ."]}, "run_times": {"relaxation_and_ground_state": ["The learned potential PET-MAD, first guess at the structure, which DFT may not use (12 atoms): 8 s on 4 vCPUs (AMD EPYC).", "r²SCAN single point, 2 runs (12 atoms): 8 s (36 k-points, spin-polarised) and 11 s (192 k-points) on 4 vCPUs (Intel Xeon).", "r²SCAN relaxation (12 atoms, 36 k-points, 3 steps): 7 s on 4 vCPUs (Intel Xeon).", "r²SCAN single point with band energies (12 atoms, 36 k-points, bands at 118 k-points): 3 s on 16 vCPUs (AMD EPYC).", "r²SCAN single point with band energies, 2 runs (12 atoms, 36 k-points): 10 s (bands at 17 k-points) and 11 s (bands at 49 k-points) on 4 vCPUs (Intel Xeon).", "Together these used 4.5 vCPU-minutes."]}}